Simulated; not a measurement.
{"formula": "Mn3Ti3S8", "space_group": "R-3m", "property": "magnetic moments under pressure", "method": {"name": "r²SCAN, from cells of slightly less and more volume with the shape and atoms relaxed, at 0 K", "program": "dft", "known_error": "In our tests of r²SCAN on three strongly magnetic metals, the net moment's fall with pressure was within 12% of the measured one in two of them, but three times too small in YFe₂, and in 29 crystals whose d ln m/d ln V was 1 or more, another meta-GGA found no magnetic order in half, and typically differed by a factor of two in the rest."}, "notes": ["The remaining notes are on the crystal's structure and ground state.", "Without a U, r²SCAN can turn an insulating sulfide or selenide with moments into a metal, as r²SCAN did GaV₄S₈ in our tests, though most such metals had no gap in HSE06 either.", "r²SCAN can give a metal moments that are too large, or that the real one lacks, and can choose the wrong order."], "caution": "The crystal's structure or ground state is in some doubt; see the notes after the results.", "values": {"log_moment_slope_with_log_volume": 0.46, "hydrostatic_bulk_modulus_GPa": 78.5}, "structure": {"cell": {"a": 7.191, "c": 18.092}, "sites": [["Mn", "3a", 0, 0, 0], ["Mn", "6c", 0, 0, 0.3754], ["Ti", "9d", 0.5, 0, 0.5], ["S", "6c", 0, 0, 0.243], ["S", "18h", 0.1568, 0.8432, 0.0886]], "relaxed_in": "r²SCAN", "starting_structure": "a calculated one from the Alexandria database"}, "ground_state": {"method": "r²SCAN", "program": "dft", "energy_above_hull_meV_per_atom": 39, "magnetic_order": "ferrimagnetic", "kind_of_order_is_decided_in_this_method": false}, "notes_on_the_results": {"notes": ["With 2% less and more volume (steps of 0.02 in ln V), and the shape and atoms relaxed, in the same magnetic order, the pressure changes by +1.63 and −1.51 GPa, which is a bulk modulus of 78.5 GPa. Each 1% of volume changes a by 0.34% and c by 0.31%.", "The integral of the spin density's size, which is 1.11 μB per atom, changes by −0.96% when squeezed and by +0.89% when stretched, so d ln m/d ln V is 0.46. The net moment changes by +0.004 and −0.001 μB per formula unit.", "The remaining notes are on the crystal's structure and ground state.", "The magnetic order is undecided, since the lowest states are too close to rank with confidence."]}, "run_times": {"this_property": ["r²SCAN relaxation in a fixed cell, 5 runs (14 atoms, 7×7×7 k-mesh, spin-polarised): from 19 s (1 step) to 27 s (3 steps) on 16 vCPUs (Intel Xeon), summing to 2.0 min."]}}